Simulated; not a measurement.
{"formula": "Sr3O2(AsO4)", "space_group": "Cmc2_1", "property": "surface energy and band edges", "of": {"face": "(0 2 1)", "terminations": ["O, with SrO2As (out of SrO3As) at 1.45 Å and O at 2.84 Å beneath it as cut", "O (out of SrO3As), with SrO3 at 0.51 Å, As at 1.18 Å and 2 O at 2.18 Å beneath it as cut"]}, "method": {"name": "r²SCAN on a slab", "program": "dft"}, "notes": ["The cut isn't flat, but goes round some atoms.", "The cut breaks 20.9 Sr–O (2.42 to 3.01 Å) bonds per nm², for the two new faces together.", "The slab's two sides differ, so its energy and stress are their means, and any pair of numbers is in the order of the terminations.", "The slab is bare and stoichiometric. A learned potential (PET-OMat) chose its cut.", "The remaining notes are on the crystal's structure and ground state.", "Where the moments lie on non-metals, the gap in r²SCAN can be far narrower than a hybrid functional's.", "r²SCAN can choose the wrong magnetic order, or give one to a crystal that really has none."], "caution": "Some of these results are doubtful; see the notes after them.", "structure": {"cell": {"a": 9.915, "b": 12.426, "c": 5.418}, "sites": [["Sr", "4a", 0, 0.1035, 0], ["Sr", "8b", 0.1947, 0.3915, 0.0338], ["As", "4a", 0, 0.3057, 0.5755], ["O", "4a", 0, 0.2945, 0.2637], ["O", "4a", 0, 0.4353, 0.6765], ["O", "8b", 0.1375, 0.2453, 0.7011], ["O", "8b", 0.1619, 0.009, 0.2688]], "relaxed_in": "r²SCAN", "starting_structure": "a calculated one from the Alexandria database", "slab": {"atoms": 200, "thickness_A": 20.5, "surface_cell": {"a": 9.59, "b": 16.99, "gamma": 92.2}}}, "values": {"mean_surface_energy_J_per_m2": null, "ionisation_energy_eV": null, "electron_affinity_eV": null}, "ground_state": {"method": "r²SCAN", "program": "dft", "energy_above_hull_meV_per_atom": 83, "magnetic_order": "antiferromagnetic"}, "notes_on_the_results": {"notes": ["Those differ slightly, which adds to the error of any difference between the runs, and can by itself fail a check.", "As cut, the slab has an electric field inside, from a polar cut or from charge that passes between its sides, and it wasn't relaxed. Another termination of this face needn't have one. Such a field tilts a slab's levels, and makes its energy depend on its thickness. So its figures are unreliable, and none is given as a value.", "The remaining notes are on the crystal's structure and ground state.", "In its magnetic order, a distortion strains the crystal by up to 0.4% and shifts atoms by up to 0.08 Å, which is averaged out in the structure that is given."], "on_the_method": {"known_error": "None applies, since it gives no value."}}, "run_times": {"this_property": ["The learned potential PET-OMat, first guess at the structure, which DFT may not use (40 atoms): 16 s on 4 vCPUs (AMD EPYC).", "The learned potential PET-OMat, screening and relaxations of candidate slabs, 7 runs: from 10 s (at most 96 atoms) to 15 min (at most 200 atoms, 6 faces) on 16 vCPUs, summing to 38 min.", "r²SCAN single point, 18 runs (spin-polarised): from 14 s (40 atoms, 16 k-points) to 19 min (120 atoms, 25 k-points, cell with vacuum) on 16 vCPUs, summing to 2.0 h.", "r²SCAN single point, 6 runs (spin-polarised): from 4.2 min (40 atoms, 420 k-points) to 74 min (240 atoms, 20 k-points, cell with vacuum) on 32 vCPUs, summing to 3.5 h.", "r²SCAN relaxation in a fixed cell, 3 runs (4 k-points, spin-polarised, cell with vacuum): from 2.6 min (80 atoms, 5 steps) to 9.4 min (120 atoms, 15 steps) on 16 vCPUs, summing to 20 min.", "r²SCAN relaxation in a fixed cell, 2 runs (9 k-points, spin-polarised, cell with vacuum): 23 min (160 atoms, 7 steps) and 83 min (240 atoms, 13 steps) on 32 vCPUs (Intel Xeon).", "r²SCAN single point with band energies, 2 runs (spin-polarised): 14 s (40 atoms, 12 k-points, bands at 1 k-point) and 20 min (120 atoms, 4 k-points, bands at 14 k-points, cell with vacuum) on 16 vCPUs (Intel Xeon).", "r²SCAN single point with band energies (240 atoms, 20 k-points, bands at 14 k-points, spin-polarised, cell with vacuum): 90 min on 32 vCPUs (Intel Xeon).", "HSE06 single point with band energies (40 atoms, 12 k-points, bands at 6 k-points, spin-polarised): 2.3 min on 32 vCPUs (Intel Xeon).", "HSE06 single point (80 atoms, 4 k-points, spin-polarised, cell with vacuum): 5.3 min on 16 vCPUs (AMD EPYC).", "r²SCAN single point (120 atoms, 6 k-points, spin-polarised, cell with vacuum): 68 min on 16 vCPUs (AMD EPYC).", "Together these used 291 vCPU-hours.", "These runs were for 7 cuts of its faces together."]}}